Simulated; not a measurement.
{"material": "amorphous SiO₂/largely crystalline HfO₂ with an oxide layer of 75% Ta and 25% Li", "family": "dipole layers between amorphous silica and largely crystalline hafnia", "design": {"dopant": "Li", "codopant": "Ta", "share": 75}, "added_cations_1e14_per_cm2": {"Li": 1.81, "Ta": 5.44}, "method": "Learned potentials made this structure. NEP89 quenched the two films, and PET-MAD relaxed them, and then, with every mass set to 25 u, melted the middle of the stack at 5000 K, held it at 3200 K for 4.5 ps, cooled it to 1400 K in 9 ps and then to 100 K, and relaxed it. r²SCAN at 500 eV (PAW, Γ point, dipole correction) then relaxed it for up to 12 steps, towards 0.12 eV/Å. Atoms tagged 0 stayed where the potentials put them, and those tagged 2 moved as one body. The undoped stacks' and crystalline oxides' values were calculated beforehand in the DFT code, with the same PAW files. A threshold shift is the vacuum step of a blank, which is the same stack with a layer of HfO₂, less this stack's.", "check_against_measurements": "This method missed its check: for six elements, differences between mean shifts were 0.32 V off, where 0.25 was allowed and predicting no change gives 0.44. That supports a large change's direction, and not its size. The other quantities are unchecked. No measured shift was compared for Li.", "limits": "There is no silicon channel, gate metal or fixed charge, and the layer was put at the interface by hand. The potentials have no explicit long-range electrostatics. PET-MAD's energies favour large dipoles more than r²SCAN's do, so it probably exaggerates differences between layers. The slab's free faces can set its gap. The melt's height is fixed by an assumed volume for each oxide, which the added thickness mostly repeats.", "note": "This is one small glass. Its step scatters from glass to glass by 0.6 to 1.2 V, depending on the layer, so only the mean of many is a prediction. A state's shares are as the DFT code divides it among the atoms, and another division would give other shares.", "zero_of_the_shifts": "The blank only adds HfO₂ to HfO₂, which should shift nothing, yet its vacuum step lies 0.26 ± 0.05 V from that of the stack with no layer, for an unknown cause. So the zero of these shifts is unsure by about that much, and those from the blank were mostly more negative than the measured ones.", "threshold_shift_of_all_cells_V": {"mean": -0.517, "standard_error": 0.08, "cells": 126, "mean_from_the_stack_with_no_layer": -0.257}, "r2SCAN": {"vacuum_step_hafnia_less_silica_eV": -0.898, "slab_gap_eV": 3.793, "highest_filled_state_shares": {"O": 0.94, "Si": 0.0, "Hf": 0.05, "Ta": 0.01, "Li": 0.01}, "lowest_empty_state_shares": {"O": 0.33, "Si": 0.01, "Hf": 0.08, "Ta": 0.57, "Li": 0.0}, "threshold_shift_V": -0.108, "largest_force_left_eV_per_angstrom": 0.101, "dopants": {"Li": {"effective_coordination_number": 4.36, "oxygen_bond_angstrom": 2.043, "share_of_its_oxygens_on_Si": 0.0, "share_of_its_oxygens_on_Hf": 1.0}, "Ta": {"effective_coordination_number": 4.85, "oxygen_bond_angstrom": 1.929, "share_of_its_oxygens_on_Si": 0.3, "share_of_its_oxygens_on_Hf": 0.63}}, "Si_O_Si_bridges": 44, "oxygens_on_one_Si": 8, "O_O_bonds": 0}, "structure_from_the_learned_potentials": {"cell_angstrom": [10.5, 10.5, 29.0], "elements": "O Si O Si O O O O O O Si O Si O O O O Si O Si O O O Si O O Si O O O O Si Si Si O O Si O Si O O O O O O O Si Si Si O Si O Si Si O Si O O O O Si O Si Si O O O O O O Si O O Hf O O Hf Hf Hf Hf O Hf O O Hf O Hf Hf Hf Hf O Hf O O O Hf O O Hf Hf O O O O O O O O O O O Hf Hf O O O O O Hf O Hf Hf O Hf Hf O O O Hf O O O O O O O Hf O O O O O O O Ta Ta O O O O O Ta Li Ta O Li Ta O O O O O O O O Ta O O", "tags": "011100111010010010100100011001100000111000110001110100000111101111111011211212222112122221111221122112222122121211212221211211122221121111121211111111111111111111111111", "positions_angstrom": [[3.092, 1.121, 7.487], [0.782, 9.352, 10.222], [5.355, 5.63, 9.714], [7.25, 10.324, 10.544], [2.183, 6.984, 5.695], [3.866, 6.94, 7.736], [1.547, 2.065, 9.638], [10.158, 8.319, 9.634], [6.382, 8.417, 13.447], [9.058, 6.115, 8.405], [5.153, 7.376, 13.188], [5.565, 9.463, 7.328], [1.804, 0.98, 8.452], [0.311, 5.832, 10.378], [3.583, 2.873, 5.672], [0.832, 9.074, 6.334], [8.159, 0.819, 9.657], [8.568, 6.41, 6.894], [1.81, 10.017, 9.175], [7.041, 9.083, 7.89], [3.903, 4.361, 7.97], [9.916, 5.69, 17.785], [1.005, 6.893, 8.007], [4.42, 4.039, 6.455], [9.868, 6.897, 6.005], [8.099, 9.82, 11.837], [5.306, 2.132, 10.717], [9.535, 0.22, 5.326], [8.294, 2.97, 7.955], [1.528, 2.046, 12.532], [4.718, 6.849, 14.658], [8.001, 0.454, 5.858], [0.483, 0.132, 6.06], [3.167, 1.306, 5.881], [6.786, 10.088, 5.121], [8.024, 4.979, 6.272], [1.783, 5.553, 11.002], [7.552, 5.261, 11.357], [8.303, 3.947, 11.98], [7.524, 7.674, 7.136], [7.779, 2.079, 5.68], [0.487, 0.898, 7.507], [6.936, 9.081, 9.521], [9.841, 3.984, 12.543], [7.997, 10.326, 7.388], [5.934, 3.531, 6.662], [3.774, 6.914, 6.092], [7.759, 2.349, 9.348], [2.227, 2.444, 11.068], [5.391, 6.04, 12.348], [7.532, 3.424, 6.604], [5.474, 3.579, 11.466], [3.947, 5.738, 8.843], [5.308, 9.598, 5.731], [4.627, 8.132, 5.38], [0.841, 7.464, 6.483], [4.285, 0.281, 5.314], [6.109, 2.438, 9.318], [5.985, 0.691, 11.132], [0.013, 10.5, 11.053], [9.526, 10.412, 12.337], [4.343, 5.45, 5.627], [10.35, 6.769, 9.141], [5.932, 5.132, 11.156], [8.384, 3.043, 10.651], [2.046, 6.312, 12.406], [2.164, 4.028, 11.214], [2.824, 6.089, 9.906], [9.28, 1.413, 12.918], [1.712, 0.873, 5.249], [2.464, 7.882, 12.462], [3.721, 1.838, 10.887], [3.708, 3.101, 21.873], [6.662, 8.546, 18.403], [6.619, 7.777, 16.449], [8.909, 8.348, 23.827], [1.368, 8.521, 18.278], [10.205, 3.097, 23.455], [2.294, 8.349, 22.354], [4.957, 3.097, 23.457], [6.429, 10.097, 22.065], [9.361, 3.047, 19.82], [5.1, 5.065, 20.04], [8.958, 6.596, 21.869], [9.265, 10.178, 19.751], [8.908, 1.35, 23.827], [10.205, 6.596, 23.455], [10.207, 10.096, 23.456], [7.542, 1.347, 22.352], [3.717, 6.516, 19.676], [2.542, 8.465, 20.202], [3.742, 3.015, 19.718], [2.602, 4.722, 20.083], [8.957, 10.096, 21.87], [3.66, 8.35, 23.831], [9.342, 4.188, 16.649], [10.16, 2.663, 17.701], [3.659, 4.854, 23.831], [2.293, 4.85, 22.356], [6.571, 4.819, 18.728], [3.102, 2.191, 17.901], [0.85, 4.847, 23.877], [3.659, 1.35, 23.83], [8.909, 4.849, 23.828], [1.18, 6.599, 22.066], [10.257, 8.22, 19.507], [8.959, 3.097, 21.869], [6.102, 8.346, 23.875], [7.895, 0.064, 18.113], [6.431, 3.097, 22.066], [0.834, 8.682, 16.278], [4.957, 10.096, 23.456], [3.899, 0.743, 16.744], [5.774, 1.746, 16.443], [6.101, 1.347, 23.878], [4.938, 5.896, 17.619], [1.18, 3.097, 22.068], [1.18, 10.099, 22.067], [7.544, 4.847, 22.352], [7.746, 1.362, 20.219], [2.292, 1.348, 22.356], [9.285, 6.362, 19.669], [7.718, 8.787, 20.126], [7.542, 8.348, 22.352], [3.898, 10.105, 19.804], [4.981, 9.768, 15.656], [5.155, 1.362, 20.15], [3.708, 10.098, 21.872], [4.956, 6.596, 23.456], [6.429, 6.597, 22.065], [3.709, 6.6, 21.871], [7.891, 4.755, 20.26], [4.99, 8.187, 19.431], [0.851, 8.348, 23.879], [8.272, 2.54, 15.728], [10.326, 1.358, 20.124], [9.309, 0.908, 16.698], [10.409, 4.725, 20.038], [5.398, 3.139, 18.501], [0.851, 1.346, 23.879], [4.042, 8.171, 12.336], [6.101, 4.846, 23.877], [2.822, 9.957, 18.05], [5.368, 10.4, 18.237], [6.464, 9.902, 14.654], [6.569, 2.73, 14.88], [5.514, 4.254, 15.084], [0.121, 1.088, 15.129], [2.576, 0.403, 15.299], [1.714, 8.548, 11.235], [2.624, 1.281, 20.252], [1.136, 9.772, 14.854], [1.245, 5.131, 18.711], [0.073, 2.599, 13.66], [10.48, 10.373, 18.008], [1.31, 1.344, 18.723], [6.453, 1.531, 18.736], [2.108, 8.51, 13.88], [7.404, 5.065, 16.592], [8.085, 10.225, 15.511], [10.224, 9.545, 13.495], [7.458, 3.455, 13.287], [0.086, 3.856, 15.086], [7.817, 3.068, 18.349], [7.484, 6.703, 18.73], [5.819, 6.085, 16.026], [2.251, 6.757, 18.267], [6.136, 1.11, 13.889]]}, "structure_after_r2SCAN": {"cell_angstrom": [10.5, 10.5, 29.0], "elements": "O Si O Si O O O O O O Si O Si O O O O Si O Si O O O Si O O Si O O O O Si Si Si O O Si O Si O O O O O O O Si Si Si O Si O Si Si O Si O O O O Si O Si Si O O O O O O Si O O Hf O O Hf Hf Hf Hf O Hf O O Hf O Hf Hf Hf Hf O Hf O O O Hf O O Hf Hf O O O O O O O O O O O Hf Hf O O O O O Hf O Hf Hf O Hf Hf O O O Hf O O O O O O O Hf O O O O O O O Ta Ta O O O O O Ta Li Ta O Li Ta O O O O O O O O Ta O O", "tags": "011100111010010010100100011001100000111000110001110100000111101111111011211212222112122221111221122112222122121211212221211211122221121111121211111111111111111111111111", "positions_angstrom": [[3.092, 1.121, 7.487], [0.769, 9.358, 10.201], [5.362, 5.632, 9.696], [7.262, 10.309, 10.54], [2.183, 6.984, 5.695], [3.866, 6.94, 7.736], [1.565, 2.067, 9.632], [10.149, 8.317, 9.618], [6.342, 8.425, 13.376], [9.058, 6.115, 8.405], [5.129, 7.372, 13.108], [5.565, 9.463, 7.328], [1.804, 0.98, 8.452], [0.307, 5.814, 10.36], [3.583, 2.873, 5.672], [0.832, 9.074, 6.334], [8.163, 0.804, 9.646], [8.568, 6.41, 6.894], [1.814, 10.011, 9.162], [7.041, 9.083, 7.89], [3.903, 4.361, 7.97], [9.844, 5.688, 17.752], [1.005, 6.893, 8.007], [4.42, 4.039, 6.455], [9.868, 6.897, 6.005], [8.115, 9.813, 11.833], [5.32, 2.111, 10.701], [9.535, 0.22, 5.326], [8.294, 2.97, 7.955], [1.545, 2.022, 12.518], [4.64, 6.872, 14.569], [8.001, 0.454, 5.858], [0.483, 0.132, 6.06], [3.167, 1.306, 5.881], [6.786, 10.088, 5.121], [8.024, 4.979, 6.272], [1.775, 5.539, 10.991], [7.583, 5.261, 11.308], [8.319, 3.951, 11.959], [7.524, 7.674, 7.136], [7.779, 2.079, 5.68], [0.487, 0.898, 7.507], [6.944, 9.068, 9.518], [9.864, 3.986, 12.484], [7.997, 10.326, 7.388], [5.934, 3.531, 6.662], [3.774, 6.914, 6.092], [7.75, 2.328, 9.336], [2.242, 2.436, 11.066], [5.439, 6.017, 12.33], [7.532, 3.424, 6.604], [5.513, 3.566, 11.428], [3.947, 5.738, 8.843], [5.308, 9.598, 5.731], [4.627, 8.132, 5.38], [0.841, 7.464, 6.483], [4.285, 0.281, 5.314], [6.1, 2.39, 9.283], [5.995, 0.673, 11.128], [-0.005, 10.526, 10.994], [9.542, 10.431, 12.302], [4.343, 5.45, 5.627], [10.348, 6.767, 9.137], [5.962, 5.121, 11.123], [8.352, 3.02, 10.645], [2.018, 6.303, 12.392], [2.174, 4.019, 11.202], [2.822, 6.081, 9.902], [9.277, 1.429, 12.88], [1.712, 0.873, 5.249], [2.454, 7.867, 12.428], [3.736, 1.837, 10.891], [3.649, 3.226, 21.807], [6.613, 8.649, 18.318], [6.563, 7.857, 16.306], [8.849, 8.472, 23.761], [1.336, 8.638, 18.262], [10.146, 3.221, 23.389], [2.235, 8.473, 22.288], [4.898, 3.221, 23.391], [6.37, 10.221, 21.999], [9.333, 3.156, 19.771], [5.098, 5.256, 19.974], [8.898, 6.72, 21.803], [9.216, 10.291, 19.704], [8.849, 1.474, 23.761], [10.146, 6.72, 23.389], [10.147, 10.22, 23.39], [7.483, 1.471, 22.286], [3.672, 6.627, 19.625], [2.489, 8.606, 20.135], [3.702, 3.11, 19.648], [2.582, 4.825, 20.001], [8.898, 10.22, 21.804], [3.6, 8.474, 23.764], [9.277, 4.198, 16.617], [10.125, 2.67, 17.656], [3.6, 4.978, 23.765], [2.234, 4.974, 22.29], [6.551, 4.969, 18.662], [3.105, 2.286, 17.829], [0.79, 4.972, 23.811], [3.6, 1.474, 23.764], [8.85, 4.973, 23.762], [1.121, 6.723, 22.0], [10.199, 8.312, 19.469], [8.9, 3.222, 21.803], [6.043, 8.47, 23.809], [7.885, 0.195, 18.034], [6.371, 3.221, 22.0], [0.813, 8.797, 16.234], [4.897, 10.22, 23.39], [3.878, 0.816, 16.696], [5.796, 1.835, 16.49], [6.042, 1.471, 23.812], [4.894, 5.992, 17.517], [1.121, 3.222, 22.002], [1.121, 10.223, 22.001], [7.484, 4.971, 22.286], [7.705, 1.51, 20.135], [2.233, 1.473, 22.29], [9.261, 6.45, 19.62], [7.629, 8.929, 20.041], [7.483, 8.472, 22.286], [3.87, 10.224, 19.749], [5.005, 9.838, 15.676], [5.115, 1.48, 20.074], [3.649, 10.223, 21.806], [4.897, 6.721, 23.389], [6.37, 6.721, 21.999], [3.65, 6.724, 21.805], [7.858, 4.892, 20.199], [4.947, 8.28, 19.34], [0.792, 8.472, 23.813], [8.253, 2.519, 15.703], [10.278, 1.462, 20.101], [9.336, 0.921, 16.644], [10.395, 4.832, 20.02], [5.386, 3.289, 18.489], [0.792, 1.471, 23.813], [4.028, 8.117, 12.202], [6.042, 4.97, 23.811], [2.818, 10.058, 17.982], [5.357, 10.498, 18.21], [6.485, 9.85, 14.658], [6.552, 2.758, 14.856], [5.448, 4.256, 15.014], [0.153, 1.106, 15.072], [2.627, 0.47, 15.2], [1.671, 8.558, 11.239], [2.581, 1.392, 20.177], [1.198, 9.808, 14.782], [1.21, 5.232, 18.639], [0.074, 2.605, 13.631], [10.481, 10.443, 18.008], [1.238, 1.463, 18.683], [6.414, 1.661, 18.642], [2.174, 8.498, 13.864], [7.355, 5.125, 16.478], [8.129, 10.185, 15.459], [10.29, 9.57, 13.432], [7.486, 3.492, 13.286], [0.029, 3.855, 15.049], [7.813, 3.256, 18.265], [7.48, 6.836, 18.619], [5.772, 6.13, 15.927], [2.187, 6.868, 18.22], [6.149, 1.103, 13.933]]}, "run_times": ["melt and quench of 2 cells with the learned potential PET-MAD, 64 runs (168 atoms): 2,199 to 11,601 s each on 4 vCPUs (AMD EPYC, Intel Xeon).", "r²SCAN relaxation, 127 runs (168 atoms): 124 to 690 s each on 16 vCPUs (AMD EPYC, Intel Xeon).", "HSE06 single point, 4 runs (168 atoms): 436 to 1,161 s each on 16 vCPUs (AMD EPYC, Intel Xeon)."]}